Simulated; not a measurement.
{"formula": "MnCo2", "space_group": "Cmcm", "property": "surface energy and work function", "of": {"face": "(0 0 1)", "termination": "MnCo2, with MnCo2 at 2.02 Å beneath it as cut"}, "method": {"name": "r²SCAN on a slab", "program": "dft", "known_error": "In our r²SCAN tests on four faces of Fe and Ni, work functions were 0.25 to 1.0 eV too low, and Fe's mean surface energy matched measurement; other magnets' are untested."}, "notes": ["The slab was started in the crystal's magnetic order, and no other was tried at the face.", "The surface stress is rough: in our test on one face of a metal, it went from 0.8 to 1.9 N/m with the mesh and the thickness.", "The moments are sizes, for each element's outermost atoms, however deep those lie. Each is within a sphere whose radius is about 0.4 of its atom's shortest bond, so a change in that bond at the face changes the value by that alone.", "The cut breaks 34.5 Mn–Co (2.47 to 2.85 Å), 23.0 Co–Co (2.47 to 2.85 Å) and 5.7 Mn–Mn (2.83 Å) bonds per nm², for the two new faces together.", "The slab is bare and stoichiometric. A learned potential (PET-OMat) chose its cut and starting positions, from which r²SCAN relaxed it. A reconstruction may have been missed, and no other thickness was tried.", "The remaining notes are on the crystal's structure and ground state.", "r²SCAN puts the magnetic metals Cr, Fe and Co too low in energy beside many of their compounds, so one that has been made can seem unstable, most of all where that element is among its competing phases.", "r²SCAN can give a metal moments that are too large, or that the real one lacks, and can choose the wrong order.", "r²SCAN's large moments on Mn made several metals' volumes over 5% too large in our tests."], "caution": "The crystal's structure or ground state is in some doubt; see the notes after the results.", "structure": {"cell": {"a": 2.849, "b": 12.211, "c": 4.041}, "sites": [["Mn", "4c", 0, 0.0811, 0.25], ["Co", "4c", 0, 0.4108, 0.25], ["Co", "4c", 0, 0.7544, 0.25]], "relaxed_in": "r²SCAN", "starting_structure": "a calculated one from the Alexandria database", "slab": {"atoms": 18, "thickness_A": 12.1, "surface_cell": {"a": 2.85, "b": 6.27, "gamma": 103.1}}}, "values": {"surface_energy_J_per_m2": 2.35, "work_function_eV": 4.49, "tensile_surface_stress_averaged_over_directions_N_per_m": 0.5, "outer_atoms_move_out_from_slab_middle_A": {"Mn": 0.07, "Co": {"least": -0.22, "greatest": 0.05}}, "moment_within_spheres_of_topmost_atoms_μB": {"Mn": 3.76, "Co": 1.98}, "their_moment_within_spheres_in_the_crystal_μB": {"Mn": 3.36, "Co": 1.97}}, "ground_state": {"method": "r²SCAN", "program": "dft", "energy_above_hull_meV_per_atom": 16, "magnetic_order": "ferromagnetic"}, "notes_on_the_results": {"notes": ["The remaining notes are on the crystal's structure and ground state.", "The crystal's relaxation moved far from the starting structure.", "The crystal lies 16 meV per atom above another structure of this formula, one from our own calculations in space group Cmmm."]}, "run_times": {"this_property": ["The learned potential PET-OMat, first guess at the structure, which DFT may not use (6 atoms): 10 s on 4 vCPUs (Intel Xeon).", "The learned potential PET-OMat, screening and relaxations of candidate slabs, 3 runs (at most 96 atoms): from 30 s (1 face) to 3.6 min (15 faces) on 16 vCPUs, summing to 4.8 min.", "r²SCAN relaxation in a fixed cell, 3 runs (spin-polarised, cell with vacuum, 5 steps): from 36 s (12 atoms, 117 k-points) to 69 s (18 atoms, 78 k-points) on 16 vCPUs (AMD EPYC), summing to 2.7 min.", "r²SCAN single point, 6 runs (spin-polarised): from 26 s (6 atoms, 2,907 k-points) to 2.0 min (24 atoms, 152 k-points, cell with vacuum) on 16 vCPUs, summing to 6.1 min.", "Together these used 3.7 vCPU-hours.", "These runs were for 3 cuts of its faces together."]}}